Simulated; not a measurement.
{"formula": "Ca(BF4)2", "space_group": "R-3", "property": "spin–orbit splittings at the band edges", "method": {"name": "r²SCAN with spin–orbit coupling", "program": "dft", "known_error": "In our tests on 11 semiconductors with no atom heavier than tellurium, r²SCAN's split-off energies were typically 5% under the measured ones (in Carrier and Wei, arXiv:cond-mat/0403409), while its gaps are usually too narrow, and its spin splittings have had only one test against measurement (Sakano et al., arXiv:1205.3005)."}, "notes": ["The bands, and so the gap, were made self-consistent with spin–orbit coupling, with no atom moved.", "The crystal has an inversion, which with time reversal keeps every level twofold, so no band's spins are split.", "The remaining notes are on the crystal's structure and ground state.", "The gap of a halide in r²SCAN+rVV10 is typically 25 to 35% too narrow, by our tests."], "caution": "The crystal's structure or ground state is in some doubt; see the notes after the results.", "values": {"r²SCAN_gap_without_the_coupling_eV": 9.45, "r²SCAN_gap_with_the_coupling_eV": 9.44, "valence_top_at": "Γ", "conduction_bottom_at": "Γ", "valence_spin_splitting_meV": 0, "valence_spin_splitting_coefficient_α_eV_Å": 0, "conduction_spin_splitting_meV": 0, "conduction_spin_splitting_coefficient_α_eV_Å": 0}, "structure": {"cell": {"a": 6.226, "c": 10.887}, "sites": [["Ca", "3a", 0, 0, 0], ["B", "6c", 0, 0, 0.3424], ["F", "6c", 0, 0, 0.2122], ["F", "18f", 0.0742, 0.2388, 0.6151]], "relaxed_in": "r²SCAN+rVV10", "starting_structure": "a calculated one from the Alexandria database"}, "ground_state": {"method": "r²SCAN+rVV10", "program": "dft", "energy_above_hull_meV_per_atom": 22, "magnetic_order": "none"}, "notes_on_the_results": {"notes": ["Without the coupling, the conduction edge at Γ has three levels within 72 meV. With it, the second pair of levels there lies 5.7 meV higher than the first, and the third 75 meV higher. The closest fit to one threefold level has a split-off energy of 8.3 meV. That doesn't count as a value, since unrelated levels can fit so small an energy by chance.", "Without the coupling, the valence edge isn't a threefold level that lies clear of the other bands, so it gets no split-off energy.", "The remaining notes are on the crystal's structure and ground state.", "The crystal's relaxation began in space group P-1 with 11 atoms in the primitive cell, and ended within 0.03 Å of the higher symmetry of space group R-3.", "The crystal's strongest bonds, judged by their lengths, formed layers before its relaxation, and now form a three-dimensional network.", "The crystal lies 22 meV per atom above another structure of this formula, in space group Pbca."]}, "run_times": {"this_property": ["r²SCAN single point (11 atoms, 80 k-points): 12 s on 4 vCPUs (Intel Xeon).", "r²SCAN single point (11 atoms, 324 k-points): 7 s on 16 vCPUs (AMD EPYC).", "r²SCAN single point with band energies (11 atoms, 80 k-points, bands at 294 k-points): 10 s on 16 vCPUs (Intel Xeon).", "r²SCAN single point with band energies (11 atoms, 80 k-points, bands at 7 k-points): 12 s on 4 vCPUs (Intel Xeon).", "r²SCAN+SOC single point with band energies (11 atoms, 80 k-points, with a search for the band edges over many further k-points): 7 s on 16 vCPUs (AMD EPYC).", "Together these used 8.0 vCPU-minutes."]}}